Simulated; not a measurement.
{"formula": "ZnGe13Si17P", "space_group": "P1", "property": "plasma frequency and Fermi velocity", "method": {"name": "r²SCAN", "program": "The DFT code and BoltzTraP2 26.3.1", "known_error": "In our tests on 28 metals, its plasma frequencies missed the measured ones by 13% in the median and were mostly too high, most of all in the magnets Fe and FeSn, at 1.7 and 2.6 times the measured."}, "notes": ["BoltzTraP2 interpolated the bands from 1255 irreducible k-points. The sums over the Fermi surface are at 300 K, without spin–orbit coupling. The plasma frequency is Drude's, unscreened. All electrons are taken to have one mean free path λ, which isn't calculated. Correlations that make electrons heavier are left out."], "structure": {"cell": {"a": 6.783, "b": 10.317, "c": 10.332, "alpha": 81.85, "beta": 83.81, "gamma": 70.98}, "sites": [["Zn", "1a", 0.0041, -0.0007, 0.0002], ["Ge", "1a", 0.3626, 0.8032, 0.3465], ["Ge", "1a", 0.3652, 0.6755, 0.7211], ["Ge", "1a", 0.3688, 0.2979, 0.8545], ["Ge", "1a", 0.492, 0.6914, 0.9323], ["Ge", "1a", 0.4944, 0.1865, 0.4271], ["Ge", "1a", 0.5017, 0.0573, 0.8039], ["Ge", "1a", 0.4984, 0.5608, 0.3038], ["Ge", "1a", 0.8654, 0.3604, 0.6619], ["Ge", "1a", 0.8737, 0.615, 0.9145], ["Ge", "1a", 0.8814, 0.9819, 0.7951], ["Ge", "1a", 0.9869, 0.3738, 0.8721], ["Ge", "1a", 0.9938, 0.1217, 0.6106], ["Ge", "1a", 0.9947, 0.5048, 0.4878], ["Si", "1a", 0.3612, 0.5488, 0.1033], ["Si", "1a", 0.3649, 0.1731, 0.2206], ["Si", "1a", 0.3682, 0.0443, 0.6002], ["Si", "1a", 0.3695, 0.4222, 0.4772], ["Si", "1a", 0.4915, 0.4372, 0.6779], ["Si", "1a", 0.4955, 0.3161, 0.0575], ["Si", "1a", 0.4968, 0.8157, 0.5498], ["Si", "1a", 0.502, 0.9389, 0.1733], ["Si", "1a", 0.8628, 0.2335, 0.0429], ["Si", "1a", 0.8658, 0.7396, 0.5372], ["Si", "1a", 0.8697, 0.86, 0.1644], ["Si", "1a", 0.8704, 0.1099, 0.4058], ["Si", "1a", 0.874, 0.4823, 0.285], ["Si", "1a", 0.9857, 0.8769, 0.3654], ["Si", "1a", 0.9907, 0.753, 0.7365], ["Si", "1a", 0.9928, 0.6279, 0.1212], ["Si", "1a", 0.9942, 0.2507, 0.2384], ["P", "1a", 0.3717, 0.9251, 0.98]], "relaxed_in": "r²SCAN", "starting_structure": "a calculated one from the Open Quantum Materials Database"}, "values": {"plasma_frequency_eV": 1.92, "rms_fermi_velocity_1e5_m_per_s": 4.52, "resistivity_times_mean_free_path_1e-16_ohm_m2": 64.4, "lowest_plasma_frequency_eV": 1.6, "highest_plasma_frequency_eV": 2.17, "resistivity_times_mean_free_path_along_best_axis_1e-16_ohm_m2": 52.1, "resistivity_times_mean_free_path_along_worst_axis_1e-16_ohm_m2": 87.0}, "ground_state": {"method": "r²SCAN", "program": "dft", "energy_above_hull_meV_per_atom": 50, "magnetic_order": "none"}, "notes_on_the_results": {"notes": ["The plasma frequency is 2.17 eV at 8° from b, 1.94 at 8° from c and 1.60 at 8° from the normal to the bc plane, with a root mean square of 1.92. On their own k-mesh, these sums have 0.15 states per eV and atom at the Fermi level.", "The resistivity times λ is 52.1 × 10⁻¹⁶ Ω m² at 11° from b, 62.9 at 8° from c and 87.0 at 8° from the normal to the bc plane, with a harmonic mean of 64.4.", "The remaining notes are on the crystal's structure and ground state.", "The ground state's Fermi level lies about 0.5 eV below a gap of about 0.5 eV, with 1 hole between them for every 32 atoms."]}, "run_times": {"this_property": ["r²SCAN single point with band energies, 8 runs (32 atoms, 72 k-points): from 58 s (bands at 58 k-points) to 4.4 min (bands at 628 k-points) on 16 vCPUs, summing to 26 min.", "BoltzTraP2, band interpolation and Boltzmann transport, 4 runs (32 atoms, 4 bands): from 2 s (58 irreducible k-points) to 6 s (1,255 irreducible k-points) on 4 vCPUs (AMD EPYC), summing to 12 s.", "Together these used 7.1 vCPU-hours."]}}